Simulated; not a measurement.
{"formula": "Pd(IO3)2", "space_group": "Pbca", "property": "formation and cohesive energy", "units": {"formation energy": "eV per atom", "cohesive energy": "eV per atom"}, "notes": ["The measured volume is a single paper's, mostly at room temperature, and other papers' can differ from it by 1 or 2%.", "These energies are for 0 K, without zero-point motion, and without spin–orbit coupling unless their method names it.", "The starting structure is a measured one from the Crystallography Open Database, with 36 atoms in the primitive cell.", "A method without structure_from relaxed the crystal itself. Its time sums all of its runs on this crystal, with any search of magnetic orders. A method with structure_from starts from that ground state, whose runs its time leaves out, and so does one with relaxed_again_from, which then relaxes the crystal by its own method. Runs on elements and free atoms, which many crystals share, are mostly left out too. Machines differ, so like runs' times can differ severalfold. K-points are counted before symmetry."], "caution": "Some of these results are doubtful; see the notes after them.", "calculated": {"the local density approximation": [{"method": "LDA", "program": "our DFT code", "notes": ["Its PAW files were made for PBE, and in tests two programs' LDA formation energies typically differed by 0.01 eV per atom, and by 0.02 in oxides."], "values": {"formation energy": -0.558}, "volume_above_measured_percent": -9.6, "vCPU_hours": 0.56, "longest_run": "Our DFT code, LDA relaxation (36 atoms, 18 k-points, 11 steps): 60 s on 16 vCPUs (AMD EPYC)"}], "GGAs": [{"method": "BLYP", "program": "our DFT code", "caution": "Some of these results are doubtful; see the notes after them.", "values": {"formation energy": -0.214}, "volume_above_measured_percent": 31.3, "vCPU_hours": 0.66, "longest_run": "Our DFT code, BLYP single point (36 atoms, 18 k-points, spin-polarised): 47 s on 4 vCPUs (AMD EPYC)", "notes_on_the_results": {"notes": ["Its relaxation moved far from the starting structure, so its bonding may differ from the real crystal's.", "Its formation energy is from fcc Pd (space group Fm-3m, ferromagnetic in BLYP, unlike the real metal), solid I₂ (space group Cmce) and O₂ molecules."]}}, {"method": "PBE", "program": "VASP 6.6.1", "values": {"formation energy": -0.274}, "volume_above_measured_percent": 18.8, "notes_on_the_results": {"notes": ["Its formation energy is from fcc Pd (space group Fm-3m, ferromagnetic in PBE, unlike the real metal), solid I₂ (space group Cmce) and O₂ molecules."]}}, {"method": "PBE", "program": "our DFT code", "values": {"formation energy": -0.254}, "volume_above_measured_percent": 18.4, "vCPU_hours": 0.54, "longest_run": "Our DFT code, PBE relaxation (36 atoms, 18 k-points, 13 steps): 46 s on 16 vCPUs (AMD EPYC)"}, {"method": "PBEsol", "program": "our DFT code", "values": {"formation energy": -0.336}, "volume_above_measured_percent": -2.5, "vCPU_hours": 0.34, "longest_run": "Our DFT code, PBEsol single point (36 atoms, 18 k-points, spin-polarised): 46 s on 4 vCPUs (AMD EPYC)"}, {"method": "PBEsol", "program": "VASP 6.6.1", "values": {"formation energy": -0.355}, "volume_above_measured_percent": -2.4, "notes_on_the_results": {"notes": ["Its formation energy is from fcc Pd (space group Fm-3m, ferromagnetic in PBEsol, unlike the real metal), solid I₂ (space group Cmce) and O₂ molecules."]}}, {"method": "revPBE", "program": "our DFT code", "caution": "Some of these results are doubtful; see the notes after them.", "values": {"formation energy": -0.132}, "volume_above_measured_percent": 40.5, "vCPU_hours": 0.44, "longest_run": "Our DFT code, revPBE single point (36 atoms, 18 k-points, spin-polarised): 47 s on 4 vCPUs (AMD EPYC)", "notes_on_the_results": {"notes": ["Its relaxation moved far from the starting structure, so its bonding may differ from the real crystal's.", "Its formation energy is from fcc Pd (space group Fm-3m, ferromagnetic in revPBE, unlike the real metal), solid I₂ (space group Cmce) and O₂ molecules."]}}, {"method": "RPBE", "program": "our DFT code", "caution": "Some of these results are doubtful; see the notes after them.", "values": {"formation energy": -0.135}, "volume_above_measured_percent": 44.3, "vCPU_hours": 0.51, "longest_run": "Our DFT code, RPBE single point (36 atoms, 18 k-points, spin-polarised): 48 s on 4 vCPUs (AMD EPYC)", "notes_on_the_results": {"notes": ["Its relaxation moved far from the starting structure, so its bonding may differ from the real crystal's.", "Its formation energy is from fcc Pd (space group Fm-3m, ferromagnetic in RPBE, unlike the real metal), solid I₂ (space group Cmce) and O₂ molecules."]}}], "GGAs with dispersion forces": [{"method": "BEEF-vdW", "program": "VASP 6.6.1", "values": {"formation energy": -0.269}, "volume_above_measured_percent": 19.9, "notes_on_the_results": {"notes": ["Its formation energy is from fcc Pd (space group Fm-3m, ferromagnetic in BEEF-vdW, unlike the real metal), solid I₂ (space group Cmce) and O₂ molecules."]}}, {"method": "optB86b-vdW", "program": "VASP 6.6.1", "values": {"formation energy": -0.383}, "volume_above_measured_percent": -1.8, "notes_on_the_results": {"notes": ["Its formation energy is from fcc Pd (space group Fm-3m, ferromagnetic in optB86b-vdW, unlike the real metal), solid I₂ (space group Cmce) and O₂ molecules."]}}, {"method": "optB88-vdW", "program": "VASP 6.6.1", "values": {"formation energy": -0.41}, "volume_above_measured_percent": -0.1, "notes_on_the_results": {"notes": ["Its formation energy is from fcc Pd (space group Fm-3m, ferromagnetic in optB88-vdW, unlike the real metal), solid I₂ (space group Cmce) and O₂ molecules."]}}, {"method": "PBE+D3", "program": "our DFT code", "values": {"formation energy": -0.296}, "volume_above_measured_percent": 0.6, "vCPU_hours": 0.4, "longest_run": "Our DFT code, PBE+D3 single point (36 atoms, 18 k-points, spin-polarised): 63 s on 4 vCPUs (Intel Xeon)"}, {"method": "rev-vdW-DF2", "program": "VASP 6.6.1", "values": {"formation energy": -0.372}, "volume_above_measured_percent": -1.2, "notes_on_the_results": {"notes": ["Its formation energy is from fcc Pd (space group Fm-3m, ferromagnetic in rev-vdW-DF2, unlike the real metal), solid I₂ (space group Cmce) and O₂ molecules."]}}, {"method": "revPBE+D3", "program": "our DFT code", "values": {"formation energy": -0.204}, "volume_above_measured_percent": 0.5, "vCPU_hours": 0.64, "longest_run": "Our DFT code, revPBE+D3 relaxation (36 atoms, 18 k-points, 11 steps): 67 s on 16 vCPUs (AMD EPYC)"}, {"method": "rVV10", "program": "VASP 6.6.1", "values": {"formation energy": -0.411}, "volume_above_measured_percent": 1.1, "notes_on_the_results": {"notes": ["Its formation energy is from fcc Pd (space group Fm-3m, ferromagnetic in rVV10, unlike the real metal), solid I₂ (space group Cmce) and O₂ molecules."]}}, {"method": "vdW-DF-cx", "program": "VASP 6.6.1", "values": {"formation energy": -0.342}, "volume_above_measured_percent": -3.6}, {"method": "vdW-DF2", "program": "VASP 6.6.1", "values": {"formation energy": -0.393}, "volume_above_measured_percent": 11.2, "notes_on_the_results": {"notes": ["Its formation energy is from fcc Pd (space group Fm-3m, ferromagnetic in vdW-DF2, unlike the real metal), solid I₂ (space group Cmce) and O₂ molecules."]}}, {"method": "vdW-DF3-opt2", "program": "VASP 6.6.1", "values": {"formation energy": -0.409}, "volume_above_measured_percent": -2.7, "notes_on_the_results": {"notes": ["Its formation energy is from fcc Pd (space group Fm-3m, ferromagnetic in vdW-DF3-opt2, unlike the real metal), solid I₂ (space group Cmce) and O₂ molecules."]}}], "meta-GGAs": [{"method": "LAK", "program": "VASP 6.6.1", "values": {"formation energy": -0.425}, "volume_above_measured_percent": 6.3, "notes_on_the_results": {"notes": ["Its formation energy is from fcc Pd (space group Fm-3m, ferromagnetic in LAK, unlike the real metal), solid I₂ (space group Cmce) and O₂ molecules."]}}, {"method": "MS2", "program": "VASP 6.6.1", "values": {"formation energy": -0.347}, "volume_above_measured_percent": 6.2, "notes_on_the_results": {"notes": ["Its formation energy is from fcc Pd (space group Fm-3m, ferromagnetic in MS2, unlike the real metal), solid I₂ (space group Cmce) and O₂ molecules."]}}, {"method": "revTPSS", "program": "VASP 6.6.1", "notes": ["In our tests this functional took one or more elements, which it isn't run on, to energies that seem too low by over 0.1 eV per atom. A compound could do the same."], "values": {"formation energy": -0.236}, "volume_above_measured_percent": 3.0, "notes_on_the_results": {"notes": ["Its formation energy is from fcc Pd (space group Fm-3m, ferromagnetic in revTPSS, unlike the real metal), solid I₂ (space group Cmce) and O₂ molecules."]}}, {"method": "r²SCAN", "program": "our DFT code", "values": {"formation energy": -0.298, "cohesive energy": 2.93}, "volume_above_measured_percent": 3.0, "vCPU_hours": 0.65, "longest_run": "Our DFT code, r²SCAN single point (36 atoms, 18 k-points, spin-polarised): 2.1 min on 4 vCPUs (Intel Xeon)", "notes_on_the_results": {"notes": ["Its formation energy is from fcc Pd (space group Fm-3m, ferromagnetic in r²SCAN, unlike the real metal; the moments lower it by about 10 meV per atom), solid I₂ (space group Cmce) and O₂ molecules."]}}, {"method": "r²SCAN", "program": "VASP 6.6.1", "values": {"formation energy": -0.333, "cohesive energy": 2.94}, "volume_above_measured_percent": 3.3, "notes_on_the_results": {"notes": ["Its formation energy is from fcc Pd (space group Fm-3m, ferromagnetic in r²SCAN, unlike the real metal; the moments lower it by about 10 meV per atom), solid I₂ (space group Cmce) and O₂ molecules."]}}, {"method": "r²SCAN+D3", "program": "our DFT code", "values": {"formation energy": -0.322}, "volume_above_measured_percent": -0.8, "vCPU_hours": 0.58, "longest_run": "Our DFT code, r²SCAN+D3 single point (36 atoms, 18 k-points, spin-polarised): 54 s on 4 vCPUs (AMD EPYC)", "notes_on_the_results": {"notes": ["Its formation energy is from fcc Pd (space group Fm-3m, ferromagnetic in r²SCAN+D3, unlike the real metal; the moments lower it by about 10 meV per atom), solid I₂ (space group Cmce) and O₂ molecules."]}}, {"method": "r²SCAN+D4", "program": "our DFT code", "values": {"formation energy": -0.342}, "volume_above_measured_percent": -0.7, "vCPU_hours": 0.38, "longest_run": "Our DFT code, r²SCAN+D4 single point (36 atoms, 18 k-points, spin-polarised): 80 s on 4 vCPUs (Intel Xeon)", "notes_on_the_results": {"notes": ["Its formation energy is from fcc Pd (space group Fm-3m, ferromagnetic in r²SCAN+D4, unlike the real metal; the moments lower it by about 10 meV per atom), solid I₂ (space group Cmce) and O₂ molecules."]}}, {"method": "r²SCAN+rVV10", "program": "our DFT code", "values": {"formation energy": -0.354, "cohesive energy": 3.07}, "volume_above_measured_percent": -2.4, "vCPU_hours": 0.66, "longest_run": "Our DFT code, r²SCAN+rVV10 single point (36 atoms, 12 k-points): 48 s on 4 vCPUs (Intel Xeon)", "notes_on_the_results": {"notes": ["Its formation energy is from fcc Pd (space group Fm-3m, ferromagnetic in r²SCAN+rVV10, unlike the real metal; the moments lower it by about 10 meV per atom), solid I₂ (space group Cmce) and O₂ molecules."]}}, {"method": "SCAN", "program": "VASP 6.6.1", "values": {"formation energy": -0.373}, "volume_above_measured_percent": 0.9, "notes_on_the_results": {"notes": ["Its formation energy is from fcc Pd (space group Fm-3m, ferromagnetic in SCAN, unlike the real metal), solid I₂ (space group Cmce) and O₂ molecules."]}}, {"method": "r²SCAN+rVV10, corrected for spin–orbit coupling", "program": "our DFT code", "structure_from": "r²SCAN+rVV10", "spin_orbit_shift_from": {"formation energy": "r²SCAN+rVV10+SOC in our DFT code"}, "values": {"formation energy": -0.342}, "vCPU_hours": 0.21, "longest_run": "Our DFT code, r²SCAN+rVV10+SOC single point with band energies (36 atoms, 12 k-points, bands at 14 k-points): 47 s on 16 vCPUs (AMD EPYC)", "notes_on_the_results": {"notes": ["Its formation energy is from fcc Pd (space group Fm-3m, ferromagnetic in r²SCAN+rVV10, unlike the real metal; the moments lower it by about 10 meV per atom), solid I₂ (space group Cmce) and O₂ molecules."]}}, {"method": "r²SCAN, corrected for spin–orbit coupling", "program": "our DFT code", "structure_from": "r²SCAN", "spin_orbit_shift_from": {"formation energy": "r²SCAN+SOC in our DFT code"}, "values": {"formation energy": -0.286}, "vCPU_hours": 0.11, "longest_run": "Our DFT code, r²SCAN+SOC single point with band energies (36 atoms, 12 k-points, bands at 13 k-points): 25 s on 16 vCPUs (AMD EPYC)", "notes_on_the_results": {"notes": ["Its formation energy is from fcc Pd (space group Fm-3m, ferromagnetic in r²SCAN, unlike the real metal; the moments lower it by about 10 meV per atom), solid I₂ (space group Cmce) and O₂ molecules."]}}], "hybrid functionals": [{"method": "B3LYP", "program": "our DFT code", "caution": "Some of these results are doubtful; see the notes after them.", "values": {"formation energy": -0.211}, "volume_above_measured_percent": 21.0, "vCPU_hours": 3.4, "longest_run": "Our DFT code, B3LYP relaxation (36 atoms, 12 k-points, 11 steps): 8.3 min on 16 vCPUs (AMD EPYC)", "notes_on_the_results": {"notes": ["Its formation energy is from fcc Pd (space group Fm-3m, ferromagnetic in the lowest state that our search found in B3LYP, unlike the real metal), solid I₂ (space group Cmce) and O₂ molecules."]}}, {"method": "HSE06", "program": "our DFT code", "values": {"formation energy": -0.206}, "volume_above_measured_percent": 10.7, "vCPU_hours": 1.9, "longest_run": "Our DFT code, r²SCAN single point (36 atoms, 18 k-points, spin-polarised): 2.1 min on 4 vCPUs (Intel Xeon)", "notes_on_the_results": {"notes": ["Its formation energy is from fcc Pd (space group Fm-3m, ferromagnetic in the lowest state that our search found in HSE06, unlike the real metal; the moments lower it by about 50 meV per atom), solid I₂ (space group Cmce) and O₂ molecules."]}}, {"method": "HSE06", "program": "VASP 6.6.1", "values": {"formation energy": -0.236}, "volume_above_measured_percent": 10.9, "notes_on_the_results": {"notes": ["Its formation energy is from fcc Pd (space group Fm-3m, ferromagnetic in the lowest state that our search found in HSE06, unlike the real metal; the moments lower it by about 50 meV per atom), solid I₂ (space group Cmce) and O₂ molecules."]}}, {"method": "HSE06+D3", "program": "our DFT code", "values": {"formation energy": -0.235}, "volume_above_measured_percent": -2.6, "vCPU_hours": 2.4, "longest_run": "Our DFT code, HSE06+D3 relaxation (36 atoms, 12 k-points, 9 steps): 4.4 min on 16 vCPUs (AMD EPYC)", "notes_on_the_results": {"notes": ["Its formation energy is from fcc Pd (space group Fm-3m, ferromagnetic in the lowest state that our search found in HSE06+D3, unlike the real metal; the moments lower it by about 50 meV per atom), solid I₂ (space group Cmce) and O₂ molecules."]}}, {"method": "HSEsol", "program": "our DFT code", "values": {"formation energy": -0.278}, "volume_above_measured_percent": -2.2, "vCPU_hours": 8.7, "longest_run": "Our DFT code, HSEsol relaxation (36 atoms, 12 k-points, 11 steps): 22 min on 16 vCPUs (AMD EPYC)", "notes_on_the_results": {"notes": ["Its formation energy is from fcc Pd (space group Fm-3m, ferromagnetic in the lowest state that our search found in HSEsol, unlike the real metal), solid I₂ (space group Cmce) and O₂ molecules."]}}, {"method": "PBE0", "program": "our DFT code", "values": {"formation energy": -0.216}, "volume_above_measured_percent": 9.8, "vCPU_hours": 2.6, "longest_run": "Our DFT code, PBE0 relaxation (36 atoms, 12 k-points, 11 steps): 6.0 min on 16 vCPUs (AMD EPYC)", "notes_on_the_results": {"notes": ["Its formation energy is from fcc Pd (space group Fm-3m, ferromagnetic in the lowest state that our search found in PBE0, unlike the real metal), solid I₂ (space group Cmce) and O₂ molecules."]}}, {"method": "r²SCAN0", "program": "our DFT code", "values": {"formation energy": -0.248}, "volume_above_measured_percent": 1.5, "vCPU_hours": 2.1, "longest_run": "Our DFT code, r²SCAN0 relaxation (36 atoms, 12 k-points, 8 steps): 2.3 min on 16 vCPUs (AMD EPYC)", "notes_on_the_results": {"notes": ["Its formation energy is from fcc Pd (space group Fm-3m, ferromagnetic in the lowest state that our search found in r²SCAN0, unlike the real metal), solid I₂ (space group Cmce) and O₂ molecules."]}}, {"method": "r²SCANh", "program": "our DFT code", "values": {"formation energy": -0.275}, "volume_above_measured_percent": 2.5, "vCPU_hours": 2.3, "longest_run": "Our DFT code, r²SCANh relaxation (36 atoms, 12 k-points, 8 steps): 2.6 min on 16 vCPUs (AMD EPYC)", "notes_on_the_results": {"notes": ["Its formation energy is from fcc Pd (space group Fm-3m, ferromagnetic in the lowest state that our search found in r²SCANh, unlike the real metal), solid I₂ (space group Cmce) and O₂ molecules."]}}, {"method": "HSE06, corrected for spin–orbit coupling", "program": "our DFT code", "structure_from": "HSE06", "spin_orbit_shift_from": {"formation energy": "r²SCAN+SOC in our DFT code"}, "values": {"formation energy": -0.194}, "vCPU_hours": 1.6, "longest_run": "Our DFT code, HSE06+SOC single point with band energies (36 atoms, 8 k-points, bands at 3 k-points): 11 min on 8 vCPUs (Intel Xeon)", "notes_on_the_results": {"notes": ["Its formation energy is from fcc Pd (space group Fm-3m, ferromagnetic in the lowest state that our search found in HSE06, unlike the real metal; the moments lower it by about 50 meV per atom), solid I₂ (space group Cmce) and O₂ molecules."]}}]}, "without_a_value": [{"methods": ["AM05 in VASP"], "why": "It ran, and gave no value of this that we count. Its report says: Elemental O couldn't be calculated in AM05, so there is no formation energy."}, {"methods": ["r²SCAN in ABINIT"]}, {"methods": ["r²SCAN-L in VASP"], "why": "Our set-up doesn't run it."}, {"methods": ["OFR2 in VASP"], "why": "Our set-up doesn't run it."}], "notes_on_the_results": {"notes_on_several_methods": [{"methods": ["BLYP", "revPBE", "RPBE", "B3LYP"], "note": "Its layers, chains or molecules are all but unbound in this functional, so its volume probably depends on where the relaxation stopped."}]}}